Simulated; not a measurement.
{"formula": "C6H4BO2Cl", "space_group": "C2/c", "property": "Bader charges", "method": {"name": "r²SCAN+rVV10, with Bader's analysis of the density", "program": "our DFT code", "known_error": "In our tests on over 100 crystals, our DFT code's and VASP's mean charges of an element differed by 0.01 e in the median, and by about 0.3 e at most, in perchlorates, where our DFT code's match a calculation with all the electrons."}, "notes": ["Sites are numbered by element in the order of the structure's list, and are given only where an element's atoms differ by 0.05 e or more.", "A Bader charge is not an oxidation state: in a salt it's usually smaller, and in an alloy it also counts how the atoms share the space.", "Our own script averages the atoms' charges, and gives any maximum of the density on a bond between two like atoms of a non-metal or metalloid to those atoms.", "The remaining notes are on the crystal's structure and ground state.", "In a crystal of molecules, the gap in r²SCAN+rVV10 was typically 35 to 45% narrower than by G₀W₀ in our tests."], "values": {"mean_charges_e": {"C": 0.15, "H": 0.08, "B": 2.3, "O": -1.37, "Cl": -0.74}, "charges_of_unlike_sites_e": {"C1": 0.45, "C2": -0.03, "C3": 0.01}, "mean_basin_volumes_Å3": {"C": 10.0, "H": 6.4, "B": 2.1, "O": 16.1, "Cl": 32.7}}, "structure": {"cell": {"a": 10.422, "b": 9.688, "c": 6.993, "beta": 119.85}, "sites": [["C", "8f", 0.0714, 0.0145, 0.2661], ["C", "8f", 0.0712, 0.2287, 0.7645], ["C", "8f", 0.1462, 0.1057, 0.7811], ["H", "8f", 0.1267, 0.3253, 0.7758], ["H", "8f", 0.2568, 0.105, 0.804], ["B", "4e", 0, 0.2273, 0.25], ["O", "8f", 0.1185, 0.149, 0.2778], ["Cl", "4e", 0, 0.407, 0.25]], "relaxed_in": "r²SCAN+rVV10", "starting_structure": "a measured one from the Crystallography Open Database"}, "ground_state": {"method": "r²SCAN+rVV10", "program": "our DFT code", "energy_above_hull_meV_per_atom": 235, "magnetic_order": "none"}, "notes_on_the_results": {"notes": ["The remaining notes are on the crystal's structure and ground state.", "Its volume ends 6% smaller than in the measured structure from which it began. The calculation leaves out thermal and zero-point expansion."]}, "run_times": {"this_property": ["Our DFT code, r²SCAN+rVV10 single point with Bader charges (28 atoms, 120 k-points): 13 s on 16 vCPUs (AMD EPYC)."]}}